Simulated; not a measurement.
{"formula": "TiSnO4", "space_group": "I-4m2", "property": "piezoelectric response", "method": {"name": "r²SCAN, from the Berry phases and stresses of strained cells, the Born charges and the vibrations at Γ, at 0 K", "program": "dft", "known_error": "In our tests of r²SCAN on three crystals like wurtzite, d₃₃ was 2 to 20% from the measured one, and a soft crystal's coefficients, or those whose electrons' and atoms' parts largely cancel, can be much further off."}, "notes": ["The coefficients are the independent ones of one domain, in Voigt's notation, with x along a and y in the plane of a and b. e is for a held strain, and d for a free crystal. Both change sign in the inverted crystal.", "The values leave out spin–orbit coupling.", "The remaining notes are on the crystal's structure and ground state.", "The gap in r²SCAN is typically 20 to 30% too narrow, by our tests."], "caution": "Some of these results are doubtful; see the notes after them.", "values": {"largest_longitudinal_e_C_per_m2": null, "largest_longitudinal_d_pC_per_N": null, "largest_shear_d_pC_per_N": null, "size_of_hydrostatic_d_pC_per_N": null, "largest_longitudinal_g_mV_m_per_N": null, "largest_thickness_coupling_k2_percent": null, "largest_shear_thickness_coupling_k2_percent": null, "largest_clamped_film_e31f_C_per_m2": null, "largest_harvesting_figure_GPa": null, "e_C_per_m2": null, "d_pC_per_N": null}, "structure": {"cell": {"a": 3.853, "c": 10.197}, "sites": [["Ti", "2a", 0, 0, 0], ["Sn", "2c", 0, 0.5, 0.25], ["O", "4e", 0, 0, 0.1954], ["O", "4f", 0, 0.5, 0.0424]], "relaxed_in": "r²SCAN", "starting_structure": "a calculated one from the Alexandria database"}, "ground_state": {"method": "r²SCAN", "program": "dft", "energy_above_hull_meV_per_atom": 82, "magnetic_order": "none"}, "notes_on_the_results": {"notes": ["The numbers that follow are only as calculated, and are too unsure to count as results. A small error in the forces would change the coefficients e by more than a quarter, mostly through the vibration at 100 cm⁻¹. That vibration's kinetic energy is 75% Ti and 20% Sn.", "Piezoelectric stress coefficients, with x along a and y in the plane of a and b: e₁₅ = −0.85 and e₃₁ = 0.20 C/m². Strain coefficients, for a free crystal, as calculated but too unsure to count: d₁₅ = −24.6 and d₃₁ = 0.9 pC/N.", "Elastic constants, with the atoms free and no field: C₁₁ = 333, C₁₂ = 114, C₁₃ = 145, C₃₃ = 228, C₄₄ = 34.7 and C₆₆ = 48.4 GPa.", "The longitudinal e is largest in size along (x, y, z) = (0.82, 0.00, 0.58), at −0.58 C/m². Of that, +0.16 comes from the electrons with the atoms held, and −0.74 from the atoms' shifts, to which the vibration at 100 cm⁻¹ (75% Ti and 20% Sn, by kinetic energy) gives −2.65.", "A plate's most nearly longitudinal thickness vibration has a coupling k² of up to 0.3%, with the plate's normal along (x, y, z) = (0.68, 0.00, 0.74). Along it, the static permittivity with the cell held is 40.4, and the stiffness against stretching is 243 GPa. A shear thickness vibration's k² is too unsure to count as a result, since a small error in the forces would change it by more than a quarter.", "A clamped film's transverse coefficient e₃₁,f is too unsure to count as a result, since a small error in the forces would change it by more than a quarter.", "The strain coefficients d are too unsure to count one by one, since together they would change by more than a quarter with C₁₁, C₂₂, … C₆₆ each 1 GPa stiffer and the vibrations stiffer by their likely error. Most of that change comes from the vibrations, the lowest of which is at 100 cm⁻¹. So stiffened, the largest longitudinal d would be 5.9 pC/N, a plate's largest voltage coefficient g would be 15.0 mV m/N and the largest shear coefficient would be 16.2 pC/N. The crystal isn't polar, so an equal pressure on all sides gives no polarisation.", "Those oversensitive figures came out as follows: the shear k² 3.2%, e₃₁,f 1.13 C/m², e₃₁,f²/ε 2.9 GPa, the largest longitudinal d 9.1 pC/N, a plate's largest g 21.8 mV m/N and the largest shear coefficient 24.6 pC/N.", "The remaining notes are on the crystal's structure and ground state.", "Another structure of this formula, one from the Materials Project in space group Cmmm, lies 56 meV per atom below the crystal."]}, "run_times": {"this_property": ["r²SCAN DFPT Γ-point phonons, permittivity and Born charges with their ground state (6 atoms, 147 k-points, further k-points of its own for the field's response): 30 s on 4 vCPUs (AMD EPYC).", "r²SCAN single point with Berry-phase polarisation, 5 runs (6 atoms, 7×7×7 k-mesh): 7 to 13 s each on 4 vCPUs (AMD EPYC), summing to 50 s.", "Together these used 5.3 vCPU-minutes."]}}